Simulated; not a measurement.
{"formula": "CaMn3Br8", "space_group": "R-3m", "property": "Bader charges", "method": {"name": "r²SCAN+U+rVV10 (U = 1.7 eV on Mn), with Bader's analysis of the density", "program": "our DFT code", "known_error": "In our tests on over 100 crystals, our DFT code's and VASP's mean charges of an element differed by 0.01 e in the median, and by about 0.3 e at most, in perchlorates, where our DFT code's match a calculation with all the electrons."}, "notes": ["A Bader charge is not an oxidation state: in a salt it's usually smaller, and in an alloy it also counts how the atoms share the space.", "Our own script averages the atoms' charges, and gives any maximum of the density on a bond between two like atoms of a non-metal or metalloid to those atoms.", "The remaining notes are on the crystal's structure and ground state.", "In our tests on five chlorides and bromides, the gap in r²SCAN with a U was up to 1.5 eV too narrow.", "r²SCAN+U+rVV10 can choose the wrong magnetic order, or give one to a crystal that really has none."], "structure": {"cell": {"a": 7.894, "c": 18.83}, "sites": [["Ca", "3a", 0, 0, 0], ["Mn", "9e", 0.5, 0, 0], ["Br", "6c", 0, 0, 0.2534], ["Br", "18h", 0.1584, 0.8416, 0.5849]], "relaxed_in": "r²SCAN+U+rVV10 (U = 1.7 eV on Mn)", "starting_structure": "a guess, made by putting other elements into another crystal's structure, and relaxing or resizing it with learned potentials"}, "values": {"mean_charges_e": {"Ca": 1.54, "Mn": 1.35, "Br": -0.7}, "mean_basin_volumes_Å3": {"Ca": 13.1, "Mn": 12.4, "Br": 35.8}}, "ground_state": {"method": "r²SCAN+U+rVV10", "program": "our DFT code", "energy_above_hull_meV_per_atom": 12, "magnetic_order": "antiferromagnetic"}, "notes_on_the_results": {"notes": ["The remaining notes are on the crystal's structure and ground state.", "The crystal's relaxation began in space group C2/m with 12 atoms in the primitive cell, and ended within 0.03 Å of the higher symmetry of space group R-3m."]}, "run_times": {"this_property": ["Our DFT code, r²SCAN+U+rVV10 single point with Bader charges (24 atoms, 64 k-points, spin-polarised): 67 s on 16 vCPUs (Intel Xeon)."]}}